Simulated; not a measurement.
{"formula": "Sr2AgAu7", "space_group": "P-4m2", "property": "relaxed structure and formation energy", "method": {"name": "r²SCAN", "program": "dft", "known_error": "On alloys and other crystals with few anions or none in our tests, it missed measured formation enthalpies by 0.05 eV per atom and volumes by 1.5% on average. Its competing phases and elements may have used any of our builds. Put on one zero, their energies agreed within 0.13 meV per atom in nine of ten, but about one magnetic run in fifty ended in another state."}, "notes": ["A learned potential took the relaxation's first steps, and DFT finished it. No distortion of lower symmetry was looked for, except any that an order of spins or orbitals brings, so the crystal may be unstable against one.", "The values with spin–orbit coupling rest on a further run, with no atom moved. All the others leave it out.", "The hull is built from a list of measured and predicted phases of these elements, in the same method. Most of those were relaxed by a learned potential and then loosely by DFT, which in a few left the potential's cell as it was.", "In our tests the cohesive energies of 22 transition metals missed by 0.4 eV per atom on average, and a compound carries its elements' errors in proportion.", "The states at the Fermi level are averaged over about 0.1 eV.", "A label such as Au1 counts that element's sites, in the structure's order.", "The formation energy is relative to fcc Sr (ferromagnetic in r²SCAN, unlike the real metal; the moments lower that metal by about 8 meV per Sr atom), fcc Ag and fcc Au.", "Our list of phases has no other structure of this formula, so none was compared."], "values": {"formation_energy_eV_per_atom": -0.479, "energy_above_hull_meV_per_atom": 51, "cohesive_energy_eV_per_atom": 3.52, "band_gap_eV": 0.0, "states_at_fermi_level_per_eV_per_atom": 0.39, "unenhanced_sommerfeld_coefficient_mJ_per_K2_per_mol_of_atoms": 0.92, "density_g_per_cm3": 12.22, "volume_Å3_per_atom": 22.58, "magnetic_order": "none", "formation_energy_with_spin_orbit_eV_per_atom": -0.477, "band_gap_with_spin_orbit_eV": 0.0, "states_at_fermi_level_with_spin_orbit_per_eV_per_atom": 0.4, "dimensions_of_bonding": 3, "is_polar": false, "nearest_neighbours_Å": {"Au–Au": 2.66, "Ag–Au": 2.8, "Sr–Au": 3.24}, "neighbours": {"Sr": "14 Au (8 at 3.24 to 3.29 and 6 at 3.76 to 3.86 Å)", "Ag": "8 Au (4 at 2.80 and 4 at 2.98 Å)", "Au1": "4 Au at 2.80 Å and 4 Ag at 2.98 Å", "Au2 and Au3": "8 Au at 2.80 to 2.98 Å and 4 Sr at 3.76 Å", "Au4": "5 Au (1 at 2.66 and 4 at 2.80 Å) and 4 Sr at 3.24 Å", "Au5": "3 Au (1 at 2.66 and 2 at 2.80 Å), 2 Ag at 2.80 Å and 4 Sr at 3.29 Å"}, "shortest_distances_of_other_pairs_Å": {"Sr–Ag": 3.86}, "lowest_mixture_of_other_formulas": [{"formula": "SrAu5", "space_group": "P6/mmm", "share_of_atoms": 0.533, "formation_energy_eV_per_atom": -0.482, "structure_is_from": "the Materials Project"}, {"formula": "SrAu2", "space_group": "Imma", "share_of_atoms": 0.333, "formation_energy_eV_per_atom": -0.793, "structure_is_from": "the Materials Project"}, {"formula": "Ag3Au", "space_group": "Pm-3m", "share_of_atoms": 0.133, "formation_energy_eV_per_atom": -0.059, "structure_is_from": "the Materials Project"}], "energy_above_that_mixture_meV_per_atom": 51}, "structure": {"cell": {"a": 4.217, "c": 12.7}, "sites": [["Sr", "2g", 0, 0.5, 0.2546], ["Ag", "1a", 0, 0, 0], ["Au", "1b", 0.5, 0.5, 0], ["Au", "1c", 0.5, 0.5, 0.5], ["Au", "1d", 0, 0, 0.5], ["Au", "2g", 0, 0.5, 0.6455], ["Au", "2g", 0, 0.5, 0.8549]], "relaxed_in": "r²SCAN", "before_relaxation": {"source": "a calculated one from the Alexandria database", "space_group": "P-4m2", "cell": {"a": 4.304, "c": 12.623}, "sites": [["Sr", "2g", 0, 0.5, 0.2545], ["Ag", "1a", 0, 0, 0], ["Au", "1b", 0.5, 0.5, 0], ["Au", "1c", 0.5, 0.5, 0.5], ["Au", "1d", 0, 0, 0.5], ["Au", "2g", 0, 0.5, 0.6446], ["Au", "2g", 0, 0.5, 0.8559]]}}, "notes_on_the_results": {"notes": ["No lower state came from starting with parallel spins."]}, "run_times": {"relaxation_and_ground_state": ["The learned potential PET-MAD, first guess at the structure, which DFT may not use (10 atoms): 14 s on 4 vCPUs (AMD EPYC).", "r²SCAN single point, 5 runs (10 atoms): from 11 s (144 k-points, light settings) to 31 s (392 k-points) on 4 vCPUs (AMD EPYC), summing to 96 s.", "r²SCAN relaxation, 2 runs (10 atoms): 13 s (243 k-points, 4 steps) and 23 s (392 k-points, 5 steps) on 16 vCPUs (AMD EPYC).", "r²SCAN single point with band energies (10 atoms, 196 k-points, bands at 121 k-points): 20 s on 16 vCPUs (AMD EPYC).", "r²SCAN single point with density of states (10 atoms, 147 k-points, 1,176-point k-mesh for the density of states): 20 s on 16 vCPUs (Intel Xeon).", "r²SCAN+SOC single point with density of states (10 atoms, 147 k-points, 1,176-point k-mesh for the density of states): 57 s on 16 vCPUs (AMD EPYC).", "Together these used 43 vCPU-minutes."]}}